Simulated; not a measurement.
{"formula": "Cs3Pb4Cl12", "space_group": "Im-3", "property": "optical response and colour of a metal", "method": {"name": "r²SCAN+rVV10", "program": "dft", "known_error": "In our tests on 21 metals, its reflectance near 633 nm missed the measured one by 4 percentage points in the median, but by 19 to 28 in copper, TiN and AuAl₂, and in an earlier test by 38 in VN."}, "notes": ["The spectrum is that of independent particles, without local fields or spin–orbit coupling. The free electrons' damping isn't calculated, but taken as 0.1 eV. The transitions between bands are smeared by 0.1 eV, and their lifetimes, which would smooth peaks and dips, are left out.", "A reflectance is a flat surface's at normal incidence, and the colour is that of its mirror reflection in daylight. They and ε are means over polarisations. The film is free-standing and has that mean ε, and the sunlight is AM1.5G. The sphere is far smaller than the wavelength, and a value for a range is a mean over photon energy.", "The lowest plasmon is taken as the first energy at which ε₁ rises through zero with an ε₂ under 2, or under 5 if that zero is sharp. The strongest peak of energy loss can lie far higher."], "caution": "The crystal's structure or ground state is in some doubt; see the notes after the results.", "values": {"unscreened_plasma_energy_of_free_electrons_eV": 1.82, "lowest_plasmon_eV": 0.96, "interband_onset_eV": 2.79, "width_of_clear_window_above_plasmon_eV": 1.83, "reflectance_percent": {"450 nm": 10, "550 nm": 10, "633 nm": 8, "650 nm": 8}, "permittivity_at_633_nm": {"ε1": 3.2, "ε2": 0.39}, "interband_ε2": {"0.5 eV": 0.26, "0.75 eV": 0.15, "1 eV": 0.08, "1.25 eV": 0.04, "1.5 eV": 0.08, "2 eV": 0.34, "3 eV": 0.54, "5 eV": 3.2}, "colour_CIELAB": {"L*": 37, "a*": -5, "b*": 0, "C*": 5}, "sunlight_absorbed_by_an_opaque_piece_percent": 85, "daylight_through_a_10_nm_film_percent": 92, "absorption_of_a_small_sphere_in_water_um2_per_um3": {"400 to 700 nm": 3.6, "700 to 1350 nm": 1.5}, "mean_interband_ε2_from_800_to_2500_nm": 0.1}, "structure": {"cell": {"a": 11.079}, "sites": [["Cs", "6b", 0, 0.5, 0.5], ["Pb", "8c", 0.25, 0.25, 0.25], ["Cl", "24g", 0, 0.2402, 0.2762]], "relaxed_in": "r²SCAN+rVV10", "starting_structure": "a calculated one from the Alexandria database"}, "ground_state": {"method": "r²SCAN+rVV10", "program": "dft", "energy_above_hull_meV_per_atom": 63, "magnetic_order": "none"}, "notes_on_the_results": {"notes": ["With the transitions between bands, the lowest plasmon lies at 0.96 eV, where the mean ε₁ rises through zero and ε₂, with the free electrons' part, is 0.46.", "Up to 8 eV, the mean ε₂ of the transitions between bands has local peaks of 0.98 at 2.8 eV, 3.2 at 4.9 eV and 3.3 at 5.9 eV. It first reaches 1 at 2.79 eV. It stays under 1 from the plasmon up to 2.79 eV, which is a clear window of 1.83 eV.", "Between 0.5 and 5 eV, a small sphere of it in water absorbs with its most prominent peak at 0.69 eV, where its cross-section for each volume is 63 μm² per μm³ and ε is −3.4 + 1.2i. The sphere's plasmon needs ε₁ near −3.5 and a small ε₂.", "The remaining notes are on the crystal's structure and ground state.", "In our runs, under 1% of the halogen-rich crystals that began from a measured structure were metals without moments. So the real crystal may distort, split its valences or take moments, and have a gap, though HSE06 seldom opened one in such a metal's own structure."]}, "run_times": {"this_property": ["r²SCAN+rVV10 single point with independent-particle optics (19 atoms, 5×5×5 k-mesh, 263 bands, k·p interpolation between the k-points): 68 s on 16 vCPUs (Intel Xeon)."]}}